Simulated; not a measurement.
{"material": "Fm-3m ErSb(100) on I4/mcm TiSb₂(101)", "family": "joints between two conductors", "design": {"substrate": "TiSb2", "film": "ErSb", "fit": 1}, "method": "One abrupt interface between two stoichiometric slabs in vacuum, at 0 K, with the film strained to the substrate. Indices are on the axes of each space group's standard setting. Each crystal was relaxed beforehand in r²SCAN+rVV10 in VASP. The learned potential PET-MAD ranked its faces and endings, and with D3 chose the arrangement, and but for magnetic metals and some other magnets set the film's thinning and inner displacements and each slab's far face, which DFT holds as they are. r²SCAN+rVV10 in our DFT code (PAW, 480 eV, dipole correction) relaxed up to 6 Å on each side of the interface, and the same atoms of each slab alone, for up to three pairs of endings. The values are those of the pair with the highest work of separation less the cost of its two cuts, which is the potential's less what the bare slabs gain in DFT.", "check_against_measurements": {"summary": "The works were compared with published values for 30 pairs. The 6 pairs of solid elements, whose values rest on estimated surface energies, were 0.27 J/m² off (root mean square), but the 24 of a metal on a carbide, nitride or boride, mostly measured as liquid drops and then raised by 28% (the median by which the solid metals' calculated surface energies exceed their liquids' measured surface tensions), were 1.3 J/m² too high on average, and their differences hardly beat predicting none (1.15 against 1.26 J/m²). The work functions of 41 faces, nearly all of elements, were 0.31 eV off, and 0.11 eV too low on average. Works between other compounds, and the distance, are unchecked. About a fifth of the library was added after this comparison: most of its magnets, ordered alloys and semimetals, every crystal of over 24 atoms, and those with Pr, Nd or a noble gas.", "properties": {"work of separation": {"bar": "missed, with an error in a change of 1.18 J/m², against a bar of 0.45 and 1.44 for predicting no change", "least_change_taken_as_resolved": "1.45 J/m²"}, "contact potential": {"bar": "missed, with an error in a change of 0.41 eV, against a bar of 0.30 and 0.82 for predicting no change", "least_change_taken_as_resolved": "0.45 eV"}}}, "known_limit": "Where our DFT code holds a lanthanide's 4f shell in the core, it uses pslibrary's PAW files with an added f projector. That projector was set by agreement with VASP, so a repeat in VASP isn't wholly independent.", "warnings": ["The 4f electrons of Er are held in the core, as for a trivalent atom, by pslibrary's PAW files with an added f projector that was set by agreement with VASP.", "Nothing tests how far the two crystals would react in time, or whether this interface could be grown. Other faces, endings or oxygen contents can give very different values."], "caution": "Some of these results are doubtful; see the notes after them.", "substrate": {"formula": "TiSb2", "space_group": "I4/mcm", "lattice_lengths_A": [6.677, 6.677, 5.785], "face": "(101)", "cells_in_the_ending": 1, "outer_planes_before_relaxing": "Sb, Ti at 0.4 Å, Sb at 0.9 Å, Sb at 2.2 Å", "on_the_relaxed_bare_face": "each element's outermost atom lies at a depth of 0.0 Å for Sb and 0.5 Å for Ti", "bare_work_function_eV": 4.33}, "film": {"formula": "ErSb", "space_group": "Fm-3m", "lattice_lengths_A": [6.12, 6.12, 6.12], "face": "(100)", "cells_in_the_ending": 1, "outer_planes_before_relaxing": "ErSb, ErSb at 3.1 Å", "on_the_relaxed_bare_face": "each element's outermost atom lies at a depth of 0.0 Å for Sb and 0.2 Å for Er", "note": "The lattice lengths are the unstrained crystal's, and the bare levels the strained film's.", "bare_work_function_eV": 4.13}, "fit": "6 cells of ErSb(100) on 4 of TiSb₂(101), with [011] along [10-1], in 118.0 Å² and 120 atoms; the film is strained by +2.9% and +2.1% in the plane and −0.4% along its normal", "values": {"work_of_separation_J_per_m2": 1.19, "shortest_distance_across_A": 2.83, "contact_potential_eV": -0.2}, "standard_errors": {}, "definitions": {"work_of_separation_J_per_m2": "The energy to part the interface into two relaxed slabs, with the film still strained.", "shortest_distance_across_A": "The shortest distance between an atom of the substrate and one of the film.", "contact_potential_eV": "The film's work function less the substrate's, on the bare faces that join."}, "search": ["the learned potential PET-MAD, with D3's dispersion, relaxed 32 placings, and has a work of separation of 1.30 J/m² for this one", "TiSb₂ ends, before relaxing and in one cell of its face, in Sb, Ti at 0.4 Å, Sb at 0.9 Å, Sb at 2.2 Å", "ErSb ends, before relaxing and in one cell of its face, in ErSb, ErSb at 3.1 Å", "the potential has no spin, and was given Y in place of Er"], "other_endings": [], "bonding": "shortest distance across 2.83 Å (Sb–Ti, the film's atom first); contacts within 1.17 times their covalent radii and 0.7 Å of both atoms' shortest: Sb–Ti 3.4 per nm² at 2.83–3.10 Å, Er–Sb 6.8 per nm² at 2.95–3.61 Å, Sb–Sb 1.7 per nm² at 3.03–3.21 Å, Er–Ti 3.4 per nm² at 3.58–3.75 Å", "structure": {"cell_A": [[7.048, 5.327, 0.0], [-8.053, 10.654, 0.0], [0.0, 0.0, 38.4]], "symbols": "Sb Ti Sb Sb Ti Sb Sb Ti Sb Sb Ti Sb Sb Ti Sb Sb Ti Sb Sb Ti Sb Sb Ti Sb Sb Ti Sb Sb Ti Sb Sb Ti Sb Sb Ti Sb Sb Ti Sb Sb Ti Sb Sb Ti Sb Sb Ti Sb Sb Ti Sb Sb Ti Sb Sb Ti Sb Sb Ti Sb Sb Ti Sb Sb Ti Sb Sb Ti Sb Sb Ti Sb Er Sb Er Sb Er Sb Er Sb Er Sb Er Sb Er Sb Er Sb Er Sb Er Sb Er Sb Er Sb Er Sb Er Sb Er Sb Er Sb Er Sb Er Sb Er Sb Er Sb Er Sb Er Sb Er Sb Er Sb", "substrate_atoms": 72, "positions_from_the_learned_potential_A": [[0.06, 5.63, 7.48], [-2.78, 6.15, 7.98], [-1.42, 8.7, 8.13], [1.23, 8.11, 9.43], [2.79, 10.5, 10.09], [-1.49, 5.93, 10.49], [-1.5, 8.5, 11.79], [1.26, 9.31, 12.2], [1.3, 6.44, 12.65], [-1.79, 5.74, 13.98], [-0.25, 8.19, 14.44], [2.51, 8.98, 14.82], [0.99, 6.18, 16.16], [-1.78, 7.01, 16.57], [-0.21, 9.42, 17.21], [2.41, 8.72, 18.43], [-3.18, 5.89, 18.81], [-0.42, 6.59, 19.07], [1.57, 10.96, 7.48], [-1.27, 11.47, 7.98], [0.09, 14.03, 8.13], [-4.31, 8.11, 9.43], [-2.75, 10.5, 10.09], [0.02, 11.26, 10.49], [0.01, 13.83, 11.79], [-4.27, 9.31, 12.2], [-4.24, 6.44, 12.65], [-0.28, 11.07, 13.98], [-5.78, 8.18, 14.44], [-3.01, 8.98, 14.82], [-4.53, 6.19, 16.15], [-0.29, 12.34, 16.56], [-5.76, 9.42, 17.2], [-3.16, 8.75, 18.45], [-1.74, 11.29, 18.82], [1.08, 11.99, 18.94], [-3.96, 10.96, 7.48], [-6.81, 11.47, 7.98], [2.61, 3.37, 8.13], [-2.8, 13.44, 9.43], [6.82, 5.17, 10.09], [-5.52, 11.26, 10.49], [2.53, 3.17, 11.79], [-2.76, 14.64, 12.2], [-2.73, 11.76, 12.65], [-5.82, 11.07, 13.98], [-4.27, 13.51, 14.42], [-1.49, 14.32, 14.8], [-3.02, 11.53, 16.13], [-5.85, 12.31, 16.52], [3.79, 4.06, 17.13], [-1.71, 14.11, 18.4], [0.77, 0.6, 18.86], [-4.52, 12.05, 18.89], [5.6, 5.63, 7.48], [2.75, 6.15, 7.98], [4.12, 8.7, 8.13], [-0.28, 2.78, 9.43], [1.28, 5.17, 10.09], [4.05, 5.93, 10.49], [4.04, 8.5, 11.79], [-0.25, 3.99, 12.2], [-0.21, 1.11, 12.65], [3.74, 5.74, 13.98], [-1.76, 2.86, 14.4], [1.02, 3.66, 14.8], [-0.52, 0.87, 16.14], [3.73, 6.97, 16.47], [-1.76, 4.05, 17.12], [0.81, 3.42, 18.34], [2.34, 5.89, 18.77], [5.05, 6.73, 18.93], [3.16, 4.42, 30.68], [0.06, 4.86, 30.92], [0.06, 4.86, 27.77], [3.17, 4.42, 27.7], [3.16, 4.48, 24.56], [0.07, 4.85, 24.65], [0.11, 4.82, 21.56], [3.16, 4.49, 21.36], [-2.2, 11.52, 30.68], [-5.31, 11.97, 30.92], [-5.3, 11.97, 27.77], [-2.2, 11.52, 27.7], [-2.18, 11.52, 24.65], [-5.28, 11.99, 24.77], [-5.26, 11.98, 21.81], [-2.14, 11.5, 21.62], [0.48, 7.97, 30.68], [-2.62, 8.42, 30.92], [-2.62, 8.41, 27.77], [0.48, 7.97, 27.7], [0.45, 7.94, 24.65], [-2.65, 8.42, 24.68], [-2.63, 8.44, 21.6], [0.47, 8.05, 21.58], [-0.36, 1.76, 30.68], [3.59, 7.53, 30.92], [3.59, 7.53, 27.77], [-0.36, 1.76, 27.7], [-0.34, 1.73, 24.65], [3.59, 7.55, 24.67], [3.61, 7.62, 21.6], [-0.22, 1.71, 21.61], [-5.73, 8.86, 30.68], [-1.78, 14.63, 30.92], [-1.78, 14.63, 27.77], [-5.73, 8.86, 27.7], [-5.75, 8.87, 24.6], [-1.8, 14.63, 24.67], [-1.78, 14.64, 21.59], [-5.77, 8.93, 21.45], [-3.04, 5.31, 30.68], [0.9, 11.08, 30.92], [0.9, 11.08, 27.77], [-3.04, 5.31, 27.7], [-3.01, 5.32, 24.62], [0.92, 11.08, 24.76], [0.92, 11.09, 21.78], [-3.04, 5.34, 21.57]], "relaxed_positions_A": [[0.06, 5.63, 7.48], [-2.78, 6.15, 7.98], [-1.42, 8.7, 8.13], [1.23, 8.11, 9.43], [2.79, 10.5, 10.09], [-1.49, 5.93, 10.49], [-1.5, 8.5, 11.79], [1.26, 9.31, 12.2], [1.3, 6.44, 12.65], [-1.79, 5.74, 13.98], [-0.24, 8.2, 14.43], [2.53, 8.99, 14.83], [1.0, 6.21, 16.18], [-1.75, 7.03, 16.56], [-0.2, 9.44, 17.21], [2.41, 8.73, 18.42], [-3.17, 5.93, 18.83], [-0.44, 6.62, 19.13], [1.57, 10.96, 7.48], [-1.27, 11.47, 7.98], [0.09, 14.03, 8.13], [-4.31, 8.11, 9.43], [-2.75, 10.5, 10.09], [0.02, 11.26, 10.49], [0.01, 13.83, 11.79], [-4.27, 9.31, 12.2], [-4.24, 6.44, 12.65], [-0.28, 11.07, 13.98], [-5.77, 8.19, 14.43], [-3.0, 8.99, 14.82], [-4.51, 6.21, 16.17], [-0.25, 12.36, 16.55], [-5.73, 9.42, 17.18], [-3.14, 8.78, 18.46], [-1.75, 11.36, 18.83], [1.06, 12.03, 18.99], [-3.96, 10.96, 7.48], [-6.81, 11.47, 7.98], [2.61, 3.37, 8.13], [-2.8, 13.44, 9.43], [6.82, 5.17, 10.09], [-5.52, 11.26, 10.49], [2.53, 3.17, 11.79], [-2.76, 14.64, 12.2], [-2.73, 11.76, 12.65], [-5.82, 11.07, 13.98], [-4.26, 13.53, 14.42], [-1.49, 14.32, 14.81], [-3.01, 11.53, 16.15], [-5.81, 12.34, 16.51], [3.83, 4.09, 17.13], [-1.68, 14.15, 18.42], [0.76, 0.67, 18.88], [-4.54, 12.11, 18.92], [5.6, 5.63, 7.48], [2.75, 6.15, 7.98], [4.12, 8.7, 8.13], [-0.28, 2.78, 9.43], [1.28, 5.17, 10.09], [4.05, 5.93, 10.49], [4.04, 8.5, 11.79], [-0.25, 3.99, 12.2], [-0.21, 1.11, 12.65], [3.74, 5.74, 13.98], [-1.75, 2.87, 14.4], [1.02, 3.67, 14.81], [-0.52, 0.86, 16.17], [3.76, 6.99, 16.48], [-1.73, 4.06, 17.13], [0.83, 3.44, 18.32], [2.36, 5.9, 18.79], [5.02, 6.8, 19.0], [3.17, 4.43, 30.64], [0.07, 4.88, 30.88], [0.07, 4.88, 27.73], [3.17, 4.43, 27.66], [3.16, 4.46, 24.59], [0.07, 4.86, 24.64], [0.1, 4.8, 21.57], [3.17, 4.51, 21.41], [-2.2, 11.54, 30.64], [-5.3, 11.98, 30.88], [-5.3, 11.98, 27.73], [-2.2, 11.54, 27.66], [-2.19, 11.54, 24.65], [-5.28, 12.0, 24.75], [-5.23, 11.99, 21.82], [-2.11, 11.51, 21.64], [0.48, 7.98, 30.64], [-2.62, 8.43, 30.88], [-2.62, 8.43, 27.73], [0.49, 7.99, 27.66], [0.46, 7.95, 24.66], [-2.64, 8.43, 24.66], [-2.58, 8.46, 21.62], [0.5, 8.07, 21.62], [-0.36, 1.77, 30.64], [3.59, 7.54, 30.88], [3.59, 7.54, 27.73], [-0.35, 1.77, 27.66], [-0.35, 1.75, 24.65], [3.59, 7.55, 24.67], [3.59, 7.66, 21.65], [-0.2, 1.7, 21.64], [-5.73, 8.87, 30.64], [-1.78, 14.64, 30.88], [-1.78, 14.64, 27.73], [-5.72, 8.87, 27.66], [-5.73, 8.87, 24.62], [-1.79, 14.63, 24.66], [-1.77, 14.62, 21.63], [-5.73, 8.96, 21.47], [-3.04, 5.32, 30.64], [0.91, 11.09, 30.88], [0.91, 11.09, 27.73], [-3.04, 5.32, 27.66], [-3.02, 5.34, 24.63], [0.91, 11.09, 24.74], [0.93, 11.12, 21.79], [-3.03, 5.37, 21.6]], "largest_force_eV_per_A": 0.019}, "notes_on_the_results": {"warnings": ["ErSb has few states at its Fermi level, which its faces, strain or doping can therefore move, and it's calculated without spin–orbit coupling."]}, "run_times": ["structure search with the learned potential PET-MAD and D3 (120 atoms): 215 s on 16 vCPUs (AMD EPYC).", "r²SCAN+rVV10 relaxation of a slab in our DFT code, 3 runs (48 to 120 atoms): 46 to 289 s each on 16 vCPUs (AMD EPYC).", "r²SCAN+rVV10 single point of a slab in our DFT code (120 atoms): 314 s on 60 vCPUs (AMD EPYC).", "r²SCAN+rVV10 single point of a slab in our DFT code, 2 runs (48 to 72 atoms): 151 to 160 s each on 16 vCPUs (AMD EPYC, Intel Xeon)."]}